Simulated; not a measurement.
{"case": "Y in place of Ni at the interface of NiSi(100) on Si(111)", "method": "The results below are calculated by density functional theory, and not measured. Each follows the name of its functional. The learned potential PET-MAD relaxed 168 starting structures. From its lowest and undistorted sites, r²SCAN in our DFT code (PAW, 500 eV, Gaussian smearing of 0.1 eV) relaxed 22 to 0.02 eV/Å on a shifted 3×2 k-mesh, and gave the listed sites' values on 6×4. The slab has a dipole correction. Its two ends are held, at the distance that PET-MAD's relaxation or else the clean cell gave, unless r²SCAN's stress across it was over 0.3 GPa and so reset that. HSE06, also in our DFT code, ran on the whole cell at r²SCAN's structures. Its value is its difference from r²SCAN on 3×2, added to r²SCAN's. Taking that on 2×1 instead moves the energies and shifts that are given by up to 0.09 eV. For 3 of HSE06's sites our DFT code warned that a state with a gap or unpaired electrons might lie lower, which wasn't pursued. Band edges are the bulk crystal's in the same functional, placed in the cell by the potential at its atoms. For the lower density, only each region's lowest site, and any undistorted rival of a distorted one, were relaxed again by r²SCAN in a wider cell, with spin where they had it and values on 3×3. The meshes leave a change of under about 0.03 eV between the densities unresolved. A site has spin only where a moment is given. Nothing has spin–orbit coupling.", "check_against_measurements": "This method failed its check against measurements: r²SCAN missed 14 segregation and partition energies at silicides and germanides by 0.46 eV (root mean square), against 0.28 eV for guessing zero, though nearly all of those rest on one study each and about half weren't at equilibrium. Its shifts at the lowest site missed 22 measured changes in the effective barrier, mostly at unknown densities of dopant, by 0.26 eV, against 0.29 eV for guessing no change, and had the right sign for only 11 of the 15 that were 0.1 eV or more. No measurement tested the segregation energy from the semiconductor's interior, which site is lowest, the barriers themselves, or any value in HSE06 or at the lower density.", "numerical_checks": "In 24 cases at contacts, r²SCAN single points in VASP came within 0.08 eV of our DFT code's for one segregation energy each and any shift, and a finer k-mesh moved those by up to 0.04 eV. A longer search found no lower site for that energy but for a form of Se in Si that only a dense sheet can take. A slab thinner by a fifth moved four dopants' energies at one contact by up to 0.07 eV from the semiconductor's interior and 0.13 eV from the metal's.", "limits": "This is one ordered interface at 0 K, with one dopant atom in each cell. It has no steps, dislocations, vacancies, clusters or second phases, which can dominate a real sample, and nothing tests whether so much of the dopant would dissolve.", "interface": "Calculated figures here are r²SCAN's, unless another method is named. NiSi (MnP type, space group Pnma, with a = 5.11, b = 3.35 and c = 5.57 Å before straining) is laid with its (100) face on Si(111), and its [0 0 1] direction along the semiconductor's [1 −1 0]. The semiconductor has r²SCAN's own lattice, and the contact is strained to fit it, by +3.7% along that direction and −0.4% across it. That leaves it under a mean tension of 3.4 GPa, which a relaxed film lacks. That stress lowers a dopant's energy inside the contact by about 0.11 eV for each 5 Å³ that it adds, and does the opposite for one that shrinks the crystal. This orientation was picked because it fits a small cell, and needn't be the one in which a real film grows. The Si ends in a plane of 4 Si (a whole one has 6). The next plane has 6 Ni, and the one over it 4 Si. The bonds from the semiconductor to the contact, up to 1.2 times the sum of the covalent radii, are 22 Si–Ni of 2.15 to 2.81 Å and 8 Si–Si of 2.48 to 2.66 Å. The slab has 29 Å of the semiconductor under 15 Å of the contact. The contact's far face is held on the strained crystal's sites, and is bare. Hydrogen closes every bond of the semiconductor's far face. The learned potential PET-MAD searched over where each crystal ends and how the two lie, with single atoms of Ni and Si added or removed, and r²SCAN relaxed 10 of its lowest structures. The lowest of those was taken. Short anneals with that potential then found no lower arrangement of the same atoms. The search may have missed a lower structure, and kept only abrupt ones, so any mixing or further reaction of the two crystals is left out. The structure wasn't compared with a measured one.", "definitions": "The segregation energy is that of the cell with Y on the lowest site found at the interface, less that with it on the lowest found in one side's interior, both in place of Ni. It is negative where the dopant prefers the interface, which reaches from about 2.2 Å under the boundary to 3.5 Å over it. The boundary is the height at which Si, below, meets NiSi. The energies in sites count from that lowest site at the interface. Every cell is neutral and has one dopant, so in an interior too the dopants form a sheet. Its carriers can pass to the other side, 1 to 2 nm away, so that reference isn't a bulk crystal's at a set Fermi level. The shift is the doped cell's barrier for electrons less the clean cell's, from the electrostatic potential at the deep atoms of each side, so that it includes any band bending in the first 1 to 2 nm. The barrier for holes changes by as much the other way. A barrier lies between the Fermi level and a band edge of bulk Si, and is negative where the Fermi level is in that band. Y was also tried in place of Si or as an interstitial, with DFT only where the potential put that near the lowest. Sites that replace different atoms are compared at the chemical potentials that the crystals Si and NiSi set.", "warnings": ["In r²SCAN the fit leaves NiSi under a mean tension of 3.4 GPa, which can move a misfitting dopant's energy there by tenths of an eV from a relaxed film's.", "Some of these results are doubtful; see the notes after them."], "dopant_density_in_1e14_per_cm2": 1.3, "segregation_energy_eV": {"from the interior of NiSi": {"r2SCAN": -1.96, "HSE06": -1.89}}, "electron_barrier_shift_eV": {"r2SCAN": -0.03, "HSE06": -0.09}, "lowest_site_at_the_interface": {"relaxed_in": "r2SCAN", "place": "the fourth atomic layer of NiSi", "sort": "in place of Ni", "height_over_the_boundary_A": 2.1, "neighbours": "6 Ni at 2.71 to 3.56 Å and 12 Si at 2.85 to 3.51 Å", "replaces_atom": 117, "moved_off_that_site_A": 1.2, "largest_move_of_another_atom_A": 1.8}, "barriers_eV": {"r2SCAN": {"clean": {"for electrons": 0.28, "for holes": 0.49}, "doped": {"for electrons": 0.25, "for holes": 0.52}}, "HSE06": {"clean": {"for electrons": 0.46, "for holes": 0.69}, "doped": {"for electrons": 0.37, "for holes": 0.78}}}, "at_a_lower_density_in_r2SCAN": {"dopant_density_in_1e14_per_cm2": 0.65, "segregation_energy_eV": {"from the interior of NiSi": -2.22}, "electron_barrier_shift_eV": 0.01, "neighbours_at_the_interface": "6 Ni at 2.71 to 3.49 Å and 11 Si at 2.78 to 3.42 Å"}, "over_all_sorts_of_site_in_r2SCAN": {"lowest_sort": {"at the interface": "in place of Si", "inside Si": "in place of Si", "inside NiSi": "in place of Si"}, "segregation_energy_eV": {"from the interior of Si": -3.22, "from the interior of NiSi": -1.7}, "electron_barrier_shift_eV": 0.18}, "sites": [{"relaxed_in": "r2SCAN", "place": "the interior of Si", "sort": "in place of Si", "height_over_the_boundary_A": -16.2, "neighbours": "6 Si at 2.73 to 3.36 Å", "replaces_atom": 51, "moved_off_that_site_A": 0.8, "largest_move_of_another_atom_A": 1.1, "counts_as_the_interface": false, "energy_eV": {"r2SCAN": 2.47}, "raises_the_upper_ends_levels_against_the_lowers_by_eV": {"r2SCAN": -0.23}}, {"relaxed_in": "r2SCAN", "place": "the first atomic layer of NiSi", "sort": "in place of Ni", "height_over_the_boundary_A": -0.3, "neighbours": "8 Si at 2.77 to 3.18 Å and 3 Ni at 2.91 to 3.34 Å", "replaces_atom": 123, "moved_off_that_site_A": 0.9, "largest_move_of_another_atom_A": 1.3, "counts_as_the_interface": true, "energy_eV": {"r2SCAN": 0.34}, "electron_barrier_shift_eV": {"r2SCAN": 0.03}}, {"relaxed_in": "r2SCAN", "place": "the first atomic layer of NiSi", "sort": "in place of Ni", "height_over_the_boundary_A": 0.8, "neighbours": "6 Ni at 2.61 to 3.47 Å and 8 Si at 2.68 to 3.44 Å", "replaces_atom": 114, "moved_off_that_site_A": 0.7, "largest_move_of_another_atom_A": 1.0, "counts_as_the_interface": true, "energy_eV": {"r2SCAN": 0.72}, "electron_barrier_shift_eV": {"r2SCAN": 0.09}}, {"relaxed_in": "r2SCAN", "place": "the second atomic layer of NiSi", "sort": "in place of Si", "height_over_the_boundary_A": 1.2, "neighbours": "6 Ni at 2.56 to 3.05 Å and 7 Si at 2.80 to 3.28 Å", "replaces_atom": 118, "moved_off_that_site_A": 0.7, "counts_as_the_interface": true, "energy_eV": {"r2SCAN": -0.68}, "electron_barrier_shift_eV": {"r2SCAN": 0.09}}, {"relaxed_in": "r2SCAN", "place": "the third atomic layer of NiSi", "sort": "in place of Si", "height_over_the_boundary_A": 1.7, "neighbours": "7 Ni at 2.62 to 3.34 Å and 8 Si at 2.95 to 3.28 Å", "replaces_atom": 119, "moved_off_that_site_A": 0.8, "largest_move_of_another_atom_A": 1.7, "counts_as_the_interface": true, "energy_eV": {"r2SCAN": -0.75, "HSE06": -0.89}, "electron_barrier_shift_eV": {"r2SCAN": 0.18, "HSE06": 0.15}}, {"relaxed_in": "r2SCAN", "place": "the fourth atomic layer of NiSi", "sort": "in place of Ni", "height_over_the_boundary_A": 2.0, "neighbours": "7 Ni at 2.82 to 3.56 Å and 9 Si at 2.83 to 3.45 Å", "replaces_atom": 115, "moved_off_that_site_A": 1.1, "largest_move_of_another_atom_A": 1.8, "counts_as_the_interface": true, "energy_eV": {"r2SCAN": 0.26}, "electron_barrier_shift_eV": {"r2SCAN": 0.12}}, {"relaxed_in": "r2SCAN", "place": "the fourth atomic layer of NiSi", "sort": "in place of Ni", "height_over_the_boundary_A": 2.1, "neighbours": "6 Ni at 2.71 to 3.56 Å and 12 Si at 2.85 to 3.51 Å", "replaces_atom": 117, "moved_off_that_site_A": 1.2, "largest_move_of_another_atom_A": 1.8, "counts_as_the_interface": true, "energy_eV": {"r2SCAN": 0.0, "HSE06": 0.0}, "electron_barrier_shift_eV": {"r2SCAN": -0.03, "HSE06": -0.09}}, {"relaxed_in": "r2SCAN", "place": "the interior of NiSi", "sort": "in place of Ni", "height_over_the_boundary_A": 8.5, "neighbours": "9 Si at 2.60 to 3.43 Å and 7 Ni at 2.61 to 3.49 Å", "replaces_atom": 163, "moved_off_that_site_A": 0.7, "largest_move_of_another_atom_A": 1.5, "counts_as_the_interface": false, "energy_eV": {"r2SCAN": 1.96, "HSE06": 1.89}}, {"relaxed_in": "r2SCAN", "place": "the interior of NiSi", "sort": "in place of Si", "height_over_the_boundary_A": 9.8, "neighbours": "7 Ni at 2.52 to 3.18 Å and 8 Si at 2.86 to 3.39 Å", "replaces_atom": 184, "counts_as_the_interface": false, "energy_eV": {"r2SCAN": 0.95}}], "change_in_an_electrons_potential_energy": {"about": "In r²SCAN, with the dopant on that lowest site: the median over the other atoms in slices of 4 Å, against the deep atoms of Si.", "height_over_the_boundary_A": [-29, -26, -23, -19, -14, -10, -6, -2, 2, 6, 10, 14], "eV": [0.0, 0.0, 0.0, 0.0, 0.0, 0.0, -0.01, -0.06, 0.04, 0.05, 0.04, 0.03]}, "structures": {"about": "Cartesian positions in Å, both relaxed in r²SCAN. The doped one has the lowest site at the interface, and began from PET-MAD's relaxed structure. Atoms count from 1.", "cell": [[0.0, 6.6678, 0.0], [-11.5489, 0.0, 0.0], [0.0, 0.0, 59.4635]], "boundary_z": 37.25, "held_atoms": [1, 2, 8, 9, 15, 16, 22, 23, 29, 30, 36, 37, 43, 44, 45, 46, 47, 48, 172, 176, 177, 178, 188, 192, 193, 194, 204, 208, 209, 210, 220, 224, 225, 226], "clean": ["Si -1.926 3.336 7.995", "Si -0.001 4.447 8.755", "Si 0.000 4.446 11.110", "Si -9.624 5.557 11.896", "Si -9.624 5.556 14.252", "Si -7.699 -0.001 15.038", "Si -7.698 -0.002 17.395", "Si -3.851 0.001 7.995", "Si -1.926 1.113 8.755", "Si -1.925 1.112 11.109", "Si 0.000 2.223 11.896", "Si 0.001 2.222 14.252", "Si -9.623 3.333 15.038", "Si -9.623 3.333 17.395", "Si -9.625 3.336 7.995", "Si -7.700 4.447 8.755", "Si -7.699 4.446 11.110", "Si -5.774 5.557 11.896", "Si -5.774 5.556 14.252", "Si -3.849 -0.001 15.038", "Si -3.848 -0.001 17.395", "Si -0.001 0.001 7.995", "Si -9.625 1.113 8.754", "Si -9.624 1.112 11.109", "Si -7.699 2.223 11.896", "Si -7.699 2.222 14.253", "Si -5.774 3.333 15.038", "Si -5.773 3.333 17.395", "Si -5.776 3.336 7.995", "Si -3.851 4.446 8.755", "Si -3.850 4.446 11.110", "Si -1.925 5.557 11.896", "Si -1.924 5.556 14.253", "Si 0.001 -0.001 15.039", "Si 0.001 -0.001 17.396", "Si -7.700 0.001 7.995", "Si -5.776 1.113 8.754", "Si -5.775 1.112 11.109", "Si -3.850 2.223 11.896", "Si -3.849 2.222 14.252", "Si -1.924 3.333 15.038", "Si -1.923 3.332 17.395", "H -1.925 3.336 6.500", "H -3.851 0.001 6.500", "H -9.625 3.336 6.500", "H -0.001 0.001 6.500", "H -5.775 3.336 6.500", "H -7.700 0.001 6.500", "Si -5.773 1.109 18.181", "Si -5.772 1.109 20.538", "Si -3.848 2.220 21.323", "Si -3.848 2.220 23.680", "Si -1.922 3.327 24.465", "Si -1.921 3.324 26.821", "Si 0.000 4.438 27.602", "Si -0.004 4.434 29.955", "Si -9.640 5.555 30.729", "Si -7.698 4.443 18.182", "Si -7.697 4.443 20.540", "Si -5.771 5.554 21.324", "Si -5.770 5.553 23.682", "Si -3.845 -0.002 24.468", "Si -3.843 -0.001 26.825", "Si -1.919 1.106 27.626", "Si -1.918 1.105 29.992", "Si -11.525 2.216 30.754", "Si -1.923 1.110 18.182", "Si -1.922 1.109 20.540", "Si 0.003 2.220 21.324", "Si 0.005 2.219 23.682", "Si -9.619 3.332 24.468", "Si -9.617 3.333 26.825", "Si -7.693 4.440 27.626", "Si -7.692 4.438 29.992", "Si -5.751 5.550 30.754", "Si -3.848 4.444 18.181", "Si -3.847 4.443 20.538", "Si -1.922 5.553 21.325", "Si -1.921 5.552 23.683", "Si 0.003 -0.003 24.470", "Si 0.004 -0.003 26.828", "Si -9.615 1.109 27.602", "Si -9.611 1.109 29.956", "Si -7.690 2.209 30.774", "Si -9.622 1.110 18.181", "Si -9.621 1.109 20.538", "Si -7.697 2.220 21.325", "Si -7.696 2.219 23.683", "Si -5.772 3.331 24.470", "Si -5.771 3.331 26.828", "Si -3.840 4.443 27.602", "Si -3.836 4.443 29.956", "Si -1.916 5.542 30.774", "Si 0.001 4.443 18.181", "Si 0.002 4.443 20.538", "Si -9.623 5.554 21.323", "Si -9.622 5.554 23.680", "Si -7.696 6.661 24.465", "Si -7.695 6.658 26.821", "Si -5.774 1.105 27.602", "Si -5.779 1.100 29.955", "Si -3.865 2.221 30.729", "Si -5.723 5.563 33.114", "Si -3.809 0.041 33.926", "Si -3.752 0.102 36.298", "Si -1.905 5.570 33.146", "Si -11.536 0.029 33.949", "Si -0.270 6.629 36.321", "Si -9.557 1.092 36.722", "Si -3.871 2.226 33.078", "Si -1.921 3.293 33.814", "Si -2.035 2.797 36.078", "Si -0.111 4.288 36.748", "Ni -4.299 2.377 37.747", "Ni -4.572 5.535 40.180", "Ni -4.883 6.060 42.744", "Ni -4.939 2.685 40.264", "Si -5.640 4.165 38.643", "Si -2.778 2.322 39.476", "Si -3.789 4.122 41.840", "Si -6.638 5.790 41.185", "Ni -4.554 2.147 42.814", "Ni -7.732 4.339 37.552", "Ni -7.701 0.414 38.001", "Ni -7.431 3.785 40.186", "Ni -7.772 4.379 42.744", "Ni -7.734 1.077 40.351", "Si -8.592 2.424 38.637", "Si -5.672 0.736 39.204", "Si -6.658 2.459 41.898", "Si -9.557 4.107 41.176", "Ni -7.460 0.475 42.821", "Si -11.497 2.229 33.114", "Si -9.583 3.375 33.926", "Si -9.526 3.436 36.298", "Si -7.679 2.236 33.146", "Si -5.762 3.363 33.949", "Si -6.045 3.295 36.321", "Si -3.783 4.426 36.722", "Si -9.645 5.560 33.078", "Si -7.696 6.626 33.814", "Si -7.810 6.131 36.078", "Si -5.885 0.954 36.748", "Ni -10.074 5.711 37.747", "Ni -10.347 2.201 40.180", "Ni -10.658 2.727 42.744", "Ni -10.714 6.019 40.264", "Si -11.414 0.832 38.643", "Si -8.553 5.656 39.475", "Si -9.564 0.789 41.840", "Si -0.864 2.457 41.185", "Ni -10.329 5.480 42.814", "Ni -1.957 1.005 37.552", "Ni -1.926 3.748 38.001", "Ni -1.656 0.451 40.186", "Ni -1.997 1.046 42.744", "Ni -1.960 4.411 40.351", "Si -2.818 5.757 38.637", "Si -11.446 4.070 39.204", "Si -0.883 5.793 41.898", "Si -3.782 0.774 41.176", "Ni -1.685 3.809 42.821", "Ni -7.444 3.816 45.297", "Ni -7.772 4.391 47.810", "Ni -7.776 1.056 45.346", "Si -8.560 2.419 43.704", "Si -5.678 0.750 44.392", "Si -6.656 2.450 46.931", "Si -9.545 4.122 46.233", "Ni -7.448 0.480 47.877", "Ni -7.434 3.799 50.319", "Ni -7.769 4.382 52.898", "Ni -7.778 1.063 50.393", "Si -8.561 2.415 48.752", "Si -5.670 0.744 49.481", "Si -6.653 2.451 52.013", "Si -9.540 4.118 51.316", "Ni -7.439 0.478 52.964", "Ni -4.559 5.482 45.276", "Ni -4.886 6.061 47.808", "Ni -4.886 2.722 45.352", "Si -5.673 4.082 43.699", "Si -2.786 2.410 44.392", "Si -3.771 4.124 46.928", "Si -6.659 5.791 46.233", "Ni -4.556 2.151 47.876", "Ni -4.547 5.467 50.323", "Ni -4.881 6.049 52.898", "Ni -4.890 2.730 50.392", "Si -5.669 4.084 48.750", "Si -2.783 2.410 49.483", "Si -3.766 4.118 52.013", "Si -6.653 5.785 51.316", "Ni -4.552 2.145 52.964", "Ni -10.333 2.148 45.276", "Ni -10.661 2.727 47.808", "Ni -10.661 6.056 45.352", "Si -11.448 0.748 43.699", "Si -8.561 5.744 44.392", "Si -9.546 0.790 46.928", "Si -0.884 2.457 46.233", "Ni -10.331 5.485 47.876", "Ni -10.322 2.133 50.323", "Ni -10.656 2.715 52.898", "Ni -10.665 6.064 50.392", "Si -11.443 0.750 48.750", "Si -8.557 5.744 49.483", "Si -9.540 0.784 52.013", "Si -0.879 2.451 51.316", "Ni -10.326 5.479 52.964", "Ni -1.670 0.482 45.297", "Ni -1.997 1.058 47.810", "Ni -2.001 4.390 45.346", "Si -2.786 5.753 43.704", "Si -11.452 4.084 44.392", "Si -0.882 5.784 46.931", "Si -3.770 0.788 46.233", "Ni -1.674 3.814 47.878", "Ni -1.659 0.465 50.319", "Ni -1.994 1.048 52.898", "Ni -2.004 4.397 50.393", "Si -2.786 5.749 48.752", "Si -11.445 4.078 49.481", "Si -0.879 5.785 52.013", "Si -3.766 0.784 51.316", "Ni -1.665 3.812 52.964"], "doped": ["Si -1.926 3.336 7.780", "Si -0.001 4.447 8.540", "Si -0.004 4.441 10.896", "Si -9.629 5.551 11.683", "Si -9.632 5.547 14.041", "Si -7.707 -0.011 14.828", "Si -7.710 -0.016 17.187", "Si -3.851 0.001 7.780", "Si -1.926 1.113 8.539", "Si -1.929 1.107 10.895", "Si -0.005 2.217 11.683", "Si -0.007 2.213 14.041", "Si -9.632 3.323 14.828", "Si -9.635 3.318 17.186", "Si -9.625 3.336 7.780", "Si -7.700 4.447 8.540", "Si -7.704 4.441 10.896", "Si -5.779 5.551 11.683", "Si -5.782 5.547 14.041", "Si -3.857 -0.011 14.828", "Si -3.860 -0.016 17.187", "Si -0.001 0.001 7.780", "Si -9.625 1.113 8.539", "Si -9.628 1.107 10.895", "Si -7.704 2.217 11.683", "Si -7.707 2.213 14.041", "Si -5.782 3.323 14.828", "Si -5.785 3.318 17.186", "Si -5.775 3.336 7.780", "Si -3.851 4.446 8.540", "Si -3.854 4.441 10.896", "Si -1.930 5.551 11.683", "Si -1.932 5.547 14.041", "Si -0.008 -0.011 14.828", "Si -0.010 -0.016 17.187", "Si -7.700 0.001 7.780", "Si -5.776 1.113 8.539", "Si -5.779 1.107 10.895", "Si -3.854 2.217 11.683", "Si -3.857 2.213 14.041", "Si -1.933 3.323 14.828", "Si -1.935 3.318 17.186", "H -1.925 3.336 6.285", "H -3.851 0.001 6.285", "H -9.625 3.336 6.285", "H -0.001 0.001 6.285", "H -5.775 3.336 6.285", "H -7.700 0.001 6.285", "Si -5.786 1.094 17.974", "Si -5.788 1.090 20.332", "Si -3.865 2.201 21.119", "Si -3.868 2.196 23.477", "Si -1.944 3.304 24.265", "Si -1.948 3.299 26.624", "Si -0.026 4.410 27.405", "Si -0.036 4.400 29.761", "Si -9.668 5.519 30.526", "Si -7.710 4.428 17.974", "Si -7.713 4.423 20.333", "Si -5.787 5.533 21.119", "Si -5.789 5.528 23.477", "Si -3.866 -0.026 24.265", "Si -3.867 -0.029 26.623", "Si -1.942 1.076 27.421", "Si -1.941 1.071 29.785", "Si -11.549 2.177 30.550", "Si -1.936 1.095 17.974", "Si -1.939 1.090 20.333", "Si -0.014 2.201 21.120", "Si -0.017 2.196 23.479", "Si -9.640 3.308 24.265", "Si -9.643 3.305 26.624", "Si -7.718 4.409 27.426", "Si -7.723 4.401 29.792", "Si -5.794 5.520 30.572", "Si -3.860 4.428 17.973", "Si -3.863 4.424 20.331", "Si -1.939 5.533 21.119", "Si -1.942 5.528 23.478", "Si -0.018 -0.028 24.264", "Si -0.021 -0.033 26.622", "Si -9.639 1.078 27.395", "Si -9.639 1.071 29.746", "Si -7.723 2.167 30.572", "Si -9.635 1.095 17.974", "Si -9.638 1.091 20.333", "Si -7.713 2.200 21.121", "Si -7.715 2.195 23.481", "Si -5.792 3.306 24.269", "Si -5.794 3.302 26.630", "Si -3.868 4.419 27.411", "Si -3.870 4.418 29.770", "Si -1.945 5.515 30.585", "Si -0.011 4.428 17.973", "Si -0.014 4.424 20.332", "Si -9.639 5.534 21.118", "Si -9.642 5.530 23.475", "Si -7.715 6.635 24.262", "Si -7.717 6.628 26.619", "Si -5.798 1.074 27.407", "Si -5.803 1.068 29.763", "Si -3.883 2.192 30.527", "Si -5.782 5.516 32.942", "Si -3.861 0.004 33.709", "Si -3.648 0.156 36.059", "Si -1.934 5.533 32.960", "Si -11.559 -0.019 33.769", "Si -0.217 6.582 36.152", "Si -9.582 1.159 36.774", "Si -3.880 2.191 32.871", "Si -1.932 3.259 33.631", "Si -1.840 2.750 35.895", "Si -0.064 4.261 36.655", "Ni -3.818 2.291 37.048", "Ni -4.281 5.684 40.337", "Ni -4.853 6.112 42.758", "Y -5.237 3.334 39.271", "Si -5.802 5.512 37.342", "Si -2.622 2.213 39.273", "Si -3.725 4.180 41.901", "Si -6.553 5.597 41.150", "Ni -4.567 2.231 42.780", "Ni -7.705 4.286 37.327", "Ni -7.614 0.337 37.841", "Ni -7.705 3.700 40.317", "Ni -7.802 4.360 42.782", "Ni -7.677 0.990 40.284", "Si -8.432 2.413 38.592", "Si -5.654 0.446 39.315", "Si -6.690 2.415 41.893", "Si -9.688 4.170 41.182", "Ni -7.435 0.408 42.767", "Si -11.528 2.179 32.908", "Si -9.622 3.331 33.722", "Si -9.489 3.426 36.089", "Si -7.730 2.178 32.942", "Si -5.801 3.288 33.706", "Si -5.896 3.373 36.064", "Si -3.693 4.507 36.598", "Si -9.679 5.518 32.875", "Si -7.750 6.584 33.673", "Si -8.160 6.065 35.920", "Si -5.728 1.181 36.925", "Ni -9.956 5.639 37.524", "Ni -10.258 2.216 40.149", "Ni -10.675 2.702 42.729", "Ni -10.706 6.043 40.184", "Si -11.328 0.849 38.565", "Si -8.540 5.611 39.407", "Si -9.530 0.762 41.799", "Si -0.828 2.433 41.110", "Ni -10.362 5.500 42.825", "Ni -1.800 0.949 37.421", "Ni -1.896 3.746 37.876", "Ni -1.612 0.380 40.138", "Ni -1.989 1.090 42.718", "Ni -1.975 4.348 40.290", "Si -2.755 5.733 38.616", "Si -11.444 4.063 39.145", "Si -0.887 5.785 41.858", "Si -3.774 1.077 41.042", "Ni -1.632 3.801 42.795", "Ni -7.439 3.817 45.282", "Ni -7.770 4.393 47.801", "Ni -7.771 1.052 45.340", "Si -8.557 2.374 43.675", "Si -5.674 0.780 44.373", "Si -6.650 2.451 46.920", "Si -9.543 4.120 46.229", "Ni -7.445 0.480 47.879", "Ni -7.431 3.801 50.317", "Ni -7.768 4.382 52.898", "Ni -7.778 1.064 50.393", "Si -8.555 2.414 48.747", "Si -5.668 0.748 49.478", "Si -6.653 2.451 52.013", "Si -9.540 4.118 51.316", "Ni -7.439 0.478 52.964", "Ni -4.545 5.502 45.269", "Ni -4.881 6.071 47.805", "Ni -4.881 2.744 45.326", "Si -5.676 4.129 43.681", "Si -2.780 2.426 44.382", "Si -3.765 4.133 46.915", "Si -6.648 5.800 46.227", "Ni -4.551 2.158 47.875", "Ni -4.546 5.469 50.322", "Ni -4.881 6.049 52.898", "Ni -4.891 2.734 50.394", "Si -5.664 4.088 48.744", "Si -2.781 2.415 49.482", "Si -3.766 4.118 52.013", "Si -6.653 5.785 51.316", "Ni -4.552 2.145 52.964", "Ni -10.323 2.136 45.261", "Ni -10.657 2.729 47.810", "Ni -10.664 6.059 45.347", "Si -11.461 0.747 43.695", "Si -8.565 5.748 44.390", "Si -9.545 0.788 46.925", "Si -0.878 2.463 46.230", "Ni -10.332 5.482 47.876", "Ni -10.320 2.135 50.326", "Ni -10.656 2.715 52.898", "Ni -10.663 6.067 50.394", "Si -11.441 0.752 48.749", "Si -8.555 5.743 49.478", "Si -9.540 0.784 52.013", "Si -0.879 2.451 51.316", "Ni -10.326 5.479 52.964", "Ni -1.669 0.490 45.283", "Ni -1.996 1.066 47.809", "Ni -1.989 4.403 45.337", "Si -2.758 5.774 43.686", "Si -11.437 4.067 44.399", "Si -0.885 5.793 46.928", "Si -3.769 0.807 46.230", "Ni -1.667 3.818 47.877", "Ni -1.658 0.469 50.322", "Ni -1.994 1.048 52.898", "Ni -2.002 4.401 50.393", "Si -2.782 5.752 48.746", "Si -11.443 4.080 49.482", "Si -0.879 5.785 52.013", "Si -3.766 0.784 51.316", "Ni -1.665 3.812 52.964"]}, "notes_on_the_results": {"warnings": ["At the interface r²SCAN puts Y 0.75 eV lower in place of Si, so the main values aren't those of its lowest site.", "Inside NiSi, r²SCAN puts Y 1.01 eV lower in place of Si, so the main value from there isn't counted from its lowest site.", "In r²SCAN the segregation energy from NiSi changes by −0.26 eV at the lower density, so the main value isn't a lone dopant's."]}, "run_times": ["r²SCAN relaxation in our DFT code, 47 runs (226 to 227 atoms): 182 to 1,154 s each on 16 vCPUs (AMD EPYC, Intel Xeon).", "search of the dopant's sites with the learned potential PET-MAD (226 atoms): 1,135 s on 16 vCPUs (AMD EPYC).", "r²SCAN single point in our DFT code, 20 runs (2 to 226 atoms): 3 to 743 s each on 16 vCPUs (AMD EPYC).", "run in our DFT code that needed a larger machine (226 atoms): 883 s on 16 vCPUs (AMD EPYC).", "r²SCAN single point in our DFT code, 4 runs (226 to 452 atoms): 353 to 790 s each on 32 vCPUs (AMD EPYC).", "r²SCAN relaxation in our DFT code, 4 runs (226 to 452 atoms): 630 to 1,186 s each on 32 vCPUs (AMD EPYC).", "r²SCAN single point in our DFT code (226 atoms): 457 s on 60 vCPUs (AMD EPYC).", "HSE06 single point in our DFT code, 4 runs (226 atoms): 446 to 493 s each on 32 vCPUs (AMD EPYC, Intel Xeon).", "HSE06 single point in our DFT code, 5 runs (2 to 226 atoms): 7 to 401 s each on 16 vCPUs (AMD EPYC).", "HSE06 single point in our DFT code (8 atoms): 54 s on 16 vCPUs (AMD EPYC).", "r²SCAN band edges of a bulk crystal in our DFT code, 2 runs (2 atoms): 5 s each on 16 vCPUs (AMD EPYC).", "HSE06 band edges of a bulk crystal in our DFT code (2 atoms): 7 s on 16 vCPUs (AMD EPYC)."]}